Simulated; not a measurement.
{"formula": "Ca2InNbO6", "space_group": "P2_1/c", "property": "relaxed structure and ground state", "method": {"name": "HSEsol", "program": "dft", "in_general": "The crystal is relaxed with density functional theory in a plane-wave PAW code, using HSEsol, a hybrid of PBEsol with a quarter of exact exchange at short range, with spin. DFT starts from a learned potential's guess (PET-MAD or PET-OMat) where that lies near the starting structure, and from the starting structure too where the guess goes far. A few collinear magnetic orders are tried wherever a moment survives, and the relaxation keeps the starting symmetry unless such an order lowers it. All this is at 0 K, for perfectly ordered crystals, without zero-point energy, spin–orbit coupling, a Hubbard U or long-range dispersion forces. Here r²SCAN relaxes each crystal first and searches its magnetic orders. HSEsol then relaxes it again on a coarser k-mesh, and its energy is corrected to the usual mesh by the change that r²SCAN shows between the two. In HSE06, where we tested it, that leaves an error of about 2 meV per atom in an insulator, and up to 20 in a metal. Where both functionals give a crystal no moments and a gap of over 0.15 eV, and r²SCAN shows that the coarser mesh displaces its structure, that is corrected in the same way.", "caveats": ["HSEsol keeps HSE06's screening length, which HSE06's authors chose partly by its agreement with 13 solids' measured band gaps, and this crystal may have been among them."]}, "structure": {"cell": {"a": 5.464, "b": 5.668, "c": 9.572, "beta": 124.97}, "sites": [["Ca", "4e", 0.2618, -0.0547, 0.7472], ["In", "2a", 0, 0, 0], ["Nb", "2d", 0.5, 0, 0.5], ["O", "4e", 0.1559, -0.0404, 0.2611], ["O", "4e", 0.2598, 0.1901, 0.5511], ["O", "4e", 0.3735, 0.713, 0.5596]], "relaxed_in": "HSEsol", "starting_structure": "a measured one from the Crystallography Open Database", "before_relaxation": {"space_group": "P2_1/c", "cell": {"a": 5.528, "b": 5.711, "c": 9.666, "beta": 124.89}, "sites": [["Ca", "4e", 0.25, 0, 0.75], ["In", "2a", 0, 0, 0], ["Nb", "2d", 0.5, 0, 0.5], ["O", "4e", 0.1573, 0, 0.2613], ["O", "4e", 0.2613, 0.1867, 0.552], ["O", "4e", 0.3653, 0.7093, 0.552]]}}, "values": {"volume_Å3_per_atom": 12.14, "density_g_per_cm3": 5.25, "formation_energy_eV_per_atom": -2.797, "band_gap_eV": 5.2, "least_direct_gap_eV": 5.43, "magnetic_order": "none"}, "measured": ["The calculation began from the structure of COD 1533610 (Journal of Solid State Chemistry 177 979 2004)."], "notes_on_the_results": {"notes": ["Relaxed Ca₂InNbO₆: space group P2_1/c, 20 atoms in the primitive cell, 12.14 Å³ per atom, 5.25 g/cm³", "Neighbours: Ca has 8 O at 2.30 to 2.83 Å [1 more O at 3.27 Å]. In has 6 O (2 at 2.13, 2 at 2.14 and 2 at 2.15 Å) [InO₆ octahedron, angles 87 to 93°]. Nb has 6 O (2 at 1.96, 2 at 1.97 and 2 at 1.98 Å) [NbO₆ octahedron]. O1 has 1 Nb at 1.97 Å, 1 In at 2.14 Å and 2 Ca at 2.30 and 2.39 Å. O2 has 1 Nb at 1.96 Å, 1 In at 2.13 Å and 3 Ca (1 at 2.33, 1 at 2.62 and 1 at 2.75 Å). O3 has 1 Nb at 1.98 Å, 1 In at 2.15 Å and 3 Ca (1 at 2.34, 1 at 2.57 and 1 at 2.83 Å). The shortest Ca–In distance is 3.18 Å, Ca–Nb 3.21 Å, Ca–Ca 3.83 Å and In–Nb 3.92 Å.", "DFT ends in this structure both from the starting structure and from a learned potential's guess.", "Formation energy: −2.797 eV per atom, from fcc Ca (space group Fm-3m), tetragonal In (space group I4/mmm), bcc Nb (space group Im-3m) and O₂ molecules.", "Magnetism: no moments.", "r²SCAN had relaxed the crystal to 12.49 Å³ per atom.", "Band gap (HSEsol): 5.20 eV, indirect, from the zone-boundary point k = (0.5, 0, −1) to Γ. The least direct gap is 5.43 eV, at a point near k = (0.06, 0, 0.02). On this structure r²SCAN's gap is 4.21 eV, from a point near k = (0.23, 0.35, −0.18) to Γ, and its least direct gap is 4.43 eV. Here k is in the reciprocal axes of the conventional cell."]}, "run_times": {"this_calculation": ["The learned potential PET-MAD, first guess at the structure, which DFT may not use (20 atoms): 15 s on 4 vCPUs (AMD EPYC).", "r²SCAN single point, 3 runs (20 atoms): from 11 s (18 k-points) to 80 s (36 k-points, spin-polarised) on 4 vCPUs (Intel Xeon), summing to 2.7 min.", "r²SCAN single point, 2 runs (20 atoms, 150 k-points): 6 to 11 s each on 16 vCPUs.", "r²SCAN relaxation (20 atoms, 36 k-points, 5 steps): 25 s on 16 vCPUs (Intel Xeon).", "r²SCAN relaxation (20 atoms, 24 k-points, 7 steps): 1.7 min on 4 vCPUs (Intel Xeon).", "HSEsol relaxation (20 atoms, 18 k-points, 6 steps): 2.3 min on 16 vCPUs (AMD EPYC).", "r²SCAN single point with band energies, 2 runs (20 atoms, 36 k-points): 6 s (bands at 92 k-points) and 10 s (bands at 54 k-points) on 16 vCPUs.", "r²SCAN single point with band energies (20 atoms, 36 k-points, bands at 27 k-points): 30 s on 4 vCPUs (Intel Xeon).", "HSEsol single point with band energies (20 atoms, 24 k-points, bands at 6 k-points): 1.9 min on 16 vCPUs (Intel Xeon).", "Together these used 1.7 vCPU-hours."]}}